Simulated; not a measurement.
{"formula": "CaAg2HfF8", "space_group": "Pmmm", "property": "Bader charges", "method": {"name": "r²SCAN, with Bader's analysis of the density", "program": "our DFT code", "known_error": "In our tests on over 100 crystals, our DFT code's and VASP's mean charges of an element differed by 0.01 e in the median, and by about 0.3 e at most, in perchlorates, where our DFT code's match a calculation with all the electrons."}, "notes": ["A Bader charge is not an oxidation state: in a salt it's usually smaller, and in an alloy it also counts how the atoms share the space.", "Our own script averages the atoms' charges, and gives any maximum of the density on a bond between two like atoms of a non-metal or metalloid to those atoms.", "The values leave out spin–orbit coupling.", "The remaining notes are on the crystal's structure and ground state.", "r²SCAN puts Cu's and Ag's filled d levels too high, so such a compound's gap is typically 1 to 2 eV too narrow, and can close."], "structure": {"cell": {"a": 3.716, "b": 5.876, "c": 7.596}, "sites": [["Ag", "2q", 0, 0, 0.2355], ["Ca", "1f", 0.5, 0.5, 0], ["Hf", "1h", 0.5, 0.5, 0.5], ["F", "2m", 0, 0.2725, 0], ["F", "2n", 0, 0.3044, 0.5], ["F", "4v", 0.5, 0.2898, 0.2826]], "relaxed_in": "r²SCAN", "starting_structure": "a calculated one from the Alexandria database"}, "values": {"mean_charges_e": {"Ag": 0.81, "Ca": 1.7, "Hf": 2.94, "F": -0.78}, "mean_basin_volumes_Å3": {"Ag": 19.5, "Ca": 11.6, "Hf": 9.6, "F": 13.2}}, "ground_state": {"method": "r²SCAN", "program": "our DFT code", "energy_above_hull_meV_per_atom": 66, "magnetic_order": "none"}, "run_times": {"this_property": ["Our DFT code, r²SCAN single point with Bader charges (12 atoms, 240 k-points): 18 s on 4 vCPUs (AMD EPYC)."]}}